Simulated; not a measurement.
{"formula": "NbCo4Zn", "space_group": "F-43m", "property": "magnetic ground state among collinear orders", "method": {"name": "r²SCAN", "program": "dft", "known_error": "On metals of V to Ni other than oxides and halides in our tests, it told rightly whether a magnet has a net moment or is an antiferromagnet in 82 of 96, made strong magnets' net moments 14% too large on average, and gave moments to 13 of 22 that have no magnetic order. Its competing phases and elements may have used any of our builds. Put on one zero, their energies agreed within 0.13 meV per atom in nine of ten, but about one magnetic run in fifty ended in another state."}, "notes": ["The moments are spins alone, and a site's is that within a sphere whose radius is about 0.4 of its atom's shortest bond.", "Moments that are too large can reverse the polarisation's sign, as they do in iron.", "r²SCAN puts the magnetic metals Cr, Fe and Co too low in energy beside many of their compounds, so one that has been made can seem unstable, most of all where that element is among its competing phases.", "In our tests r²SCAN made most magnetic metals' net moments too large, a few by over half. A weak moment can be several times too large, and even a large one may not be real."], "caution": "Some of these results are doubtful; see the notes after them.", "values": {"magnetic_order": "ferrimagnetic", "kind_of_order_is_decided_in_this_method": true, "net_moment_μB_per_formula_unit": 5.37, "magnetisation_T": 0.84, "site_moments_μB": {"Nb": -0.53, "Co": 1.63, "Zn": -0.03}, "spin_polarisation_at_fermi_level_percent": -45, "list_of_orders": [{"order": "parallel spins on Co with Nb opposed", "energy_meV_per_magnetic_atom": 0}, {"order": "spins opposed in 1/4 of the Co–Co pairs at 2.36 Å and half at 4.08 Å", "energy_meV_per_magnetic_atom": 27}, {"order": "spins opposed in 1/3 of the Co–Co pairs at 2.36 Å and 2/3 at 4.08 Å", "energy_meV_per_magnetic_atom": 70}, {"order": "spins opposed in 2/3 of the Co–Co pairs at 2.36 Å and 2/3 at 4.08 Å (1.0 μB on Co)", "energy_meV_per_magnetic_atom": 131}]}, "structure": {"cell": {"a": 6.67}, "sites": [["Nb", "4a", 0, 0, 0], ["Co", "16e", 0.6252, 0.6252, 0.6252], ["Zn", "4c", 0.25, 0.25, 0.25]], "relaxed_in": "r²SCAN", "starting_structure": "a calculated one from the Alexandria database"}, "ground_state": {"method": "r²SCAN", "program": "dft", "energy_above_hull_meV_per_atom": 94}, "notes_on_the_results": {"notes": ["By their coarse meshes of k-points, the list's energies can be several meV off.", "The polarisation is averaged over about 0.1 eV, and is negative since it favours the minority spin.", "This is the lowest state found from nine collinear starts. The list's distances and energies, per Co, are from rougher runs with fewer k-points, on the structure relaxed from parallel spins. With the two compared states relaxed and with the full k-points, the best other state whose large spins aren't parallel lies 11.8 meV per Co higher. The list leaves out further states, from +45 up.", "The best other state, which lay at +27 meV per Co in the rougher runs, has relaxed into a structure that differs from the ground state's by a strain of up to 1.8% and shifts of up to 0.05 Å. A start with parallel spins that is relaxed from there reaches no clearly lower form."]}}